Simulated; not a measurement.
{"formula": "C20H18Cl4N8Pd2", "space_group": "P-1", "property": "refractive index and optical absorption", "method": {"name": "r²SCAN+rVV10 by independent particles, moved to HSE06's gap, without excitons, local fields, phonons or spin–orbit coupling", "program": "dft", "known_error": "In our tests on three crystals of molecules or rare-gas atoms the refractive index was 6 to 9% too high, partly because their relaxed cells are denser than the measured ones."}, "notes": ["If this gap lies between the filled and the empty d levels of Pd, excitations within that shell can absorb light far below it.", "The onsets rest on HSE06's gap, which is too narrow in such crystals, and leave out excitons, which lower a real edge and so take back much of that error, or reverse it. In our two tests, that gap lay 0.3 and 0.4 eV above the measured edge of absorption.", "Coordinates of k are in the reciprocal axes of the conventional cell.", "The remaining notes are on the crystal's structure and ground state.", "In a crystal of molecules, the gap in r²SCAN+rVV10 was typically 35 to 45% narrower than by G₀W₀ in our tests."], "values": {"refractive_index_at_long_wavelengths": 1.81, "electronic_permittivity": 3.29, "refractive_index_at_589_nm": 1.86, "refractive_index_at_589_nm_by_polarisation": {"at 53° from c": 1.71, "at 34° from a": 1.89, "at 35° from b": 1.96}, "birefringence_at_long_wavelengths": 0.231, "birefringence_at_589_nm": 0.252, "abbe_number": 28, "onset_of_direct_absorption_at_1_per_μm_eV": 4.0, "onset_above_band_gap_eV": 0.11, "onset_of_direct_absorption_at_10_per_μm_eV": 5.19, "direct_absorption_at_589_nm_per_μm": 0, "efficiency_of_an_ideal_solar_cell_0.5_μm_thick_by_direct_absorption_percent": 0.0}, "structure": {"cell": {"a": 7.392, "b": 8.209, "c": 10.216, "alpha": 97.99, "beta": 106.08, "gamma": 100.43}, "sites": [["Pd", "2i", 0.141, 0.0254, 0.2227], ["C", "2i", 0.1627, 0.6093, 0.7014], ["C", "2i", 0.1582, 0.4311, 0.2565], ["C", "2i", 0.2048, 0.8823, 0.7006], ["C", "2i", 0.2439, 0.4366, 0.0356], ["C", "2i", 0.2875, 0.744, 0.6828], ["C", "2i", 0.2905, 0.1776, 0.0057], ["C", "2i", 0.3065, 0.3261, 0.9536], ["C", "2i", 0.3339, 0.4625, 0.3848], ["C", "2i", 0.3431, 0.3704, 0.4902], ["C", "2i", 0.4908, 0.5924, 0.3958], ["N", "2i", 0.0155, 0.6681, 0.7301], ["N", "2i", 0.0392, 0.8353, 0.7284], ["N", "2i", 0.1936, 0.3548, 0.131], ["N", "2i", 0.2243, 0.1967, 0.1145], ["H", "2i", 0.1276, 0.5535, 0.2395], ["H", "2i", 0.1614, 0.4768, 0.6949], ["H", "2i", 0.223, 0.2693, 0.4852], ["H", "2i", 0.2348, 0.5668, 0.0374], ["H", "2i", 0.2542, 0.0114, 0.6937], ["H", "2i", 0.3231, 0.0593, 0.9719], ["H", "2i", 0.355, 0.348, 0.8663], ["H", "2i", 0.4201, 0.7441, 0.6585], ["H", "2i", 0.4812, 0.6685, 0.3164], ["Cl", "2i", 0.0582, 0.8367, 0.3542], ["Cl", "2i", 0.3298, 0.8615, 0.152]], "relaxed_in": "r²SCAN+rVV10", "starting_structure": "a measured one from the Crystallography Open Database"}, "ground_state": {"method": "r²SCAN+rVV10", "program": "dft", "energy_above_hull_meV_per_atom": 300, "magnetic_order": "none"}, "notes_on_the_results": {"notes": ["Every transition is moved up by 1.33 eV, which makes the least direct gap 3.96 eV, as in HSE06. The band gap in HSE06 is 3.89 eV, and without phonons nothing is absorbed between the two.", "The transition across r²SCAN+rVV10's least direct gap, at a point near k = (0.13, −0.36, 0.41), is forbidden or nearly so: its Kane energy 2|p|²/m is under 0.01 eV. The first transition at that point whose mean Kane energy is 1 eV or more lies 1.44 eV higher.", "Some polarisation reaches 1 per μm at 3.98 eV, and at 4.94 eV all of them do, a spread of 0.96 eV. The first polarisation lies at 29° from c and the last at 48° from a, 76° apart. In between, the strongest absorption falls back to 1.1 per μm, at 4.34 eV.", "Up to 11 eV, the mean ε₂, smoothed by 0.1 eV, has peaks of 2.9 at 5.6 eV, 7.1 at 6.7 eV and 2.4 at 8.8 eV.", "The remaining notes are on the crystal's structure and ground state.", "Its volume ends 8% smaller than in the measured structure from which it began. The calculation leaves out thermal and zero-point expansion."]}, "run_times": {"this_property": ["HSE06 single point with band energies (52 atoms, 18 k-points, bands at 8 k-points): 29 s on 32 vCPUs (AMD EPYC).", "r²SCAN+rVV10 single point with independent-particle optics (52 atoms, 40 k-points, 20-point k-mesh for the optics, 245 bands, k·p interpolation between the k-points): 47 s on 16 vCPUs (AMD EPYC).", "r²SCAN+rVV10 single point with independent-particle optics (52 atoms, 40 k-points, 1 k-point for the optics, 85 empty bands): 37 s on 16 vCPUs (AMD EPYC).", "Together these used 38 vCPU-minutes."]}}